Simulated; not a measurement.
{"formula": "WO(SO4)2", "space_group": "P2_1/c", "property": "orbital make-up of the electronic states", "method": {"name": "r²SCAN+rVV10, with Löwdin's projections of the states", "program": "our DFT code", "known_error": "In our tests on 61 crystals, our DFT code and VASP agreed within 0.05 eV on a centre and 1 point on a share nine times in ten, but another choice of orbitals often changes a share by 10 to 60% of itself, and typically moves a centre by 0.1 eV, or by 0.3 for an early metal's d and 0.7 for a metal's p."}, "notes": ["Our DFT code projects the states on free atoms' orbitals, made orthogonal by Löwdin's method, and our own script averages over energy, so counts and shares are approximate.", "A shell's centre is the mean energy of the middle 80% of its filled states, over all its element's atoms, and its marks are the means around their 10% and 90% points. Its count includes its share of the bonds, so a formally empty shell has one too.", "What a shell has below the lowest energy that is counted, as in the 2s bands of N, O and F, is left out, so its count can be short.", "Energies are from the valence-band top, and states are counted down to −12 eV. A shell may have gaps between its marks, so its centre is a mean and needn't be a level. Weight in a distant band can pull a mark far out, and the centre too.", "The shares of the highest filled and the lowest empty state are means over any states that are degenerate with them. Those within 0.3 eV can differ, since a flatter band nearby can outweigh that state.", "The rest of the states lies in shells that aren't named, such as most elements' outer s, or in no orbital, as between the atoms. Most metals' empty p shells aren't projected on, so their neighbours' counts and shares take in part of that weight.", "These states are calculated without spin–orbit coupling, which would split W 5d.", "The remaining notes are on the crystal's structure and ground state.", "In a wide-gap oxide of Ti, V, Nb, Ta, Mo or W, the gap in r²SCAN+rVV10 is typically 0 to 15% below the measured edge of absorption, by our tests.", "With spin–orbit coupling a gap in r²SCAN+rVV10 is usually too narrow, so it needn't be nearer the real one than the gap without."], "caution": "The crystal's structure or ground state is in some doubt; see the notes after the results.", "structure": {"cell": {"a": 7.429, "b": 11.686, "c": 8.97, "beta": 124.24}, "sites": [["W", "4e", 0.1699, 0.1476, 0.2518], ["S", "4e", 0.0477, 0.6725, 0.0868], ["S", "4e", 0.3146, 0.5255, 0.6395], ["O", "4e", 0.0295, 0.7489, 0.7127], ["O", "4e", 0.059, 0.0683, 0.3919], ["O", "4e", 0.1152, 0.2124, 0.6032], ["O", "4e", 0.1481, 0.5925, 0.484], ["O", "4e", 0.2535, 0.5203, 0.7778], ["O", "4e", 0.2592, 0.6577, 0.1283], ["O", "4e", 0.2733, 0.1023, 0.0912], ["O", "4e", 0.4043, 0.1962, 0.4315], ["O", "4e", 0.4703, 0.0621, 0.7884]], "relaxed_in": "r²SCAN+rVV10", "starting_structure": "a measured one from the Crystallography Open Database"}, "values": {"filled_shells": {"W 5d": {"electrons_per_atom": 3.2, "centre_eV": -4.4, "lower_mark_eV": -7.7, "upper_mark_eV": -1.9}, "S 3p": {"electrons_per_atom": 1.2, "centre_eV": -6.17, "lower_mark_eV": -7.7, "upper_mark_eV": -2.6}, "O 2p": {"electrons_per_atom": 4.7, "centre_eV": -2.96, "lower_mark_eV": -7.1, "upper_mark_eV": -0.5}}, "shares_within_0.3_eV_of_the_valence_band_top_percent": {"O 2p": 99, "the rest": 1}, "shares_within_0.3_eV_of_the_conduction_band_bottom_percent": {"W 5d": 58, "O 2p": 35, "S 3p": 2, "the rest": 5}, "shares_of_the_highest_filled_state_percent": {"O 2p": 99, "the rest": 1}, "shares_of_the_lowest_empty_state_percent": {"W 5d": 58, "O 2p": 35, "S 3p": 2, "the rest": 5}}, "ground_state": {"method": "r²SCAN+rVV10", "program": "our DFT code", "energy_above_hull_meV_per_atom": 0, "magnetic_order": "none"}, "notes_on_the_results": {"notes": ["The remaining notes are on the crystal's structure and ground state.", "The ground state's band edges weren't searched for again with spin–orbit coupling, so its gap with that may be too wide."]}, "run_times": {"this_property": ["Our DFT code, r²SCAN+rVV10 single point with density of states (48 atoms, 48 k-points, 320-point k-mesh for the density of states): 1.9 min on 16 vCPUs (AMD EPYC)."]}}